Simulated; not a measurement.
{"formula": "LaRh2", "space_group": "Fd-3m", "property": "surface energy and work function", "of": {"face": "(1 1 0)", "termination": "half a plane of Rh, with LaRh at 1.35 Å beneath it as cut"}, "method": {"name": "r²SCAN on a slab", "program": "dft", "known_error": "In our r²SCAN tests, work functions were 0.2 eV too low on average and up to 0.7 (37 faces of 16 crystals), and five elements' mean surface energies within 21% of measurement; compounds' are untested."}, "notes": ["The surface stress is rough: in our test on one face of a metal, it went from 0.8 to 1.9 N/m with the mesh and the thickness.", "The cut leaves half of one plane on each side, and a face that ends in a whole plane can have very different values.", "The cut breaks 33.8 La–Rh (3.17 Å), 14.5 Rh–Rh (2.71 Å) and 4.8 La–La (3.31 Å) bonds per nm², for the two new faces together.", "The slab is bare and stoichiometric. A learned potential (PET-OMat) chose its cut and starting positions, from which r²SCAN relaxed it. A reconstruction may have been missed, and no other thickness was tried."], "caution": "Some of these results are doubtful; see the notes after them.", "values": {"surface_energy_J_per_m2": 1.65, "work_function_eV": 3.49, "tensile_surface_stress_averaged_over_directions_N_per_m": 1.4, "outer_atoms_move_out_from_slab_middle_A": {"Rh": -0.21}}, "structure": {"origin_choice": 2, "cell": {"a": 7.651}, "sites": [["La", "8a", 0.125, 0.125, 0.125], ["Rh", "16d", 0.5, 0.5, 0.5]], "relaxed_in": "r²SCAN", "starting_structure": "a measured one from the Crystallography Open Database", "slab": {"atoms": 30, "thickness_A": 13.5, "surface_cell": {"a": 5.41, "b": 7.65, "gamma": 90.0}}}, "ground_state": {"method": "r²SCAN", "program": "dft", "energy_above_hull_meV_per_atom": 0, "magnetic_order": "none"}, "notes_on_the_results": {"notes": ["Another cut of this face gives 1.73 J/m², as the mean of its two sides.", "Another cut of this face, which the learned potential puts about as low or lower, wasn't calculated to the end or failed a check."]}, "run_times": {"this_property": ["The learned potential PET-OMat, first guess at the structure, which DFT may not use (6 atoms): 7 s on 4 vCPUs (Intel Xeon).", "The learned potential PET-OMat, screening and relaxations of candidate slabs, 3 runs (at most 112 atoms): from 64 s (1 face) to 3.7 min (7 faces) on 16 vCPUs (AMD EPYC), summing to 6.3 min.", "r²SCAN relaxation in a fixed cell, 8 runs (cell with vacuum): from 49 s (24 atoms, 49 k-points, 5 steps) to 3.8 min (48 atoms, 28 k-points, 8 steps) on 16 vCPUs, summing to 15 min.", "r²SCAN single point, 11 runs: from 37 s (24 atoms, 100 k-points, cell with vacuum) to 99 s (48 atoms, 60 k-points, cell with vacuum) on 16 vCPUs (Intel Xeon), summing to 13 min.", "r²SCAN single point, 3 runs (6 atoms): from 42 s (1,500 k-points) to 56 s (1,920 k-points) on 4 vCPUs (Intel Xeon), summing to 2.4 min.", "Together these used 9.4 vCPU-hours.", "These runs were for 8 cuts of its faces together."]}}